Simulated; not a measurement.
{"formula": "C5H10N7NaO2", "space_group": "P-1", "property": "electric field gradients and quadrupole couplings", "method": {"name": "r²SCAN+rVV10", "program": "dft", "known_error": "In our tests on 74 crystals, 83 quadrupole couplings of various elements lay typically 10% from the measured ones, and within 25% four times in five, though small ones can be far off."}, "notes": ["The gradients are for atoms at rest. Vzz is the tensor's principal value of largest size. A coupling is the size of eQVzz/h, for the isotope's tabulated quadrupole moment Q (Stone, IAEA, INDC(NDS)-0833, 2021). A site's number counts its element's sites in the structure's order.", "Our tests had no ²H, and no ¹⁴N in a molecule. Where water or a CH₃, NH₃ or NH₄ group turns, a measured coupling is an average, and can be far smaller.", "The remaining notes are on the crystal's structure and ground state.", "The gap in r²SCAN+rVV10 is typically 20 to 30% too narrow, by our tests."], "caution": "Some of these results are doubtful; see the notes after them.", "structure": {"cell": {"a": 6.919, "b": 8.124, "c": 8.423, "alpha": 92.73, "beta": 91.83, "gamma": 106.25}, "sites": [["Na", "2i", 0.1352, 0.0807, 0.1683], ["C", "2i", 0.1984, 0.5624, 0.6797], ["C", "2i", 0.2136, 0.3475, 0.8823], ["C", "2i", 0.25, 0.5137, 0.0864], ["C", "2i", 0.3953, 0.7599, 0.484], ["C", "2i", 0.4031, 0.676, 0.6363], ["O", "2i", 0.108, 0.1899, 0.4185], ["O", "2i", 0.2013, 0.9516, 0.9245], ["N", "2i", 0.2122, 0.5029, 0.8383], ["N", "2i", 0.2363, 0.6122, 0.9685], ["N", "2i", 0.2369, 0.349, 0.0395], ["N", "2i", 0.2374, 0.8051, 0.4249], ["N", "2i", 0.3004, 0.8854, 0.2929], ["N", "2i", 0.4477, 0.1908, 0.6083], ["N", "2i", 0.4881, 0.8877, 0.2735], ["H", "2i", -0.0154, 0.1799, 0.4772], ["H", "2i", 0.0851, 0.6326, 0.6789], ["H", "2i", 0.1466, 0.4491, 0.5979], ["H", "2i", 0.2094, 0.1768, 0.4972], ["H", "2i", 0.2009, 0.2409, 0.7975], ["H", "2i", 0.2182, 0.8393, 0.9482], ["H", "2i", 0.2679, 0.5618, 0.2092], ["H", "2i", 0.32, 1.0073, 0.8649], ["H", "2i", 0.4585, 0.776, 0.7319], ["H", "2i", 0.5122, 0.6014, 0.63]], "relaxed_in": "r²SCAN+rVV10", "starting_structure": "a measured one from the Crystallography Open Database"}, "values": {"sites": {"Na": {"Vzz_1e21_V_per_m2": 1.41, "asymmetry": 0.34, "Vzz_axis": "at 82° to its shortest bond (to O)", "isotope": "23Na", "quadrupole_coupling_size_MHz": 3.55, "highest_NQR_line_MHz": 1.81}, "C1": {"Vzz_1e21_V_per_m2": 3.69, "asymmetry": 0.38}, "C2": {"Vzz_1e21_V_per_m2": -2.28, "asymmetry": 0.27}, "C3": {"Vzz_1e21_V_per_m2": -1.99, "asymmetry": 0.66}, "C4": {"Vzz_1e21_V_per_m2": 1.59, "asymmetry": 0.92}, "C5": {"Vzz_1e21_V_per_m2": -0.9, "asymmetry": 0.9}, "O1": {"Vzz_1e21_V_per_m2": -12.8, "asymmetry": 0.83, "isotope": "17O", "quadrupole_coupling_size_MHz": 7.9, "highest_NQR_line_MHz": 2.15}, "O2": {"Vzz_1e21_V_per_m2": -13.1, "asymmetry": 0.81, "isotope": "17O", "quadrupole_coupling_size_MHz": 8.1, "highest_NQR_line_MHz": 2.21}, "N1": {"Vzz_1e21_V_per_m2": -5.84, "asymmetry": 0.69, "isotope": "14N", "quadrupole_coupling_size_MHz": 2.89, "highest_NQR_line_MHz": 2.66}, "N2": {"Vzz_1e21_V_per_m2": -8.14, "asymmetry": 0.94, "isotope": "14N", "quadrupole_coupling_size_MHz": 4.02, "highest_NQR_line_MHz": 3.96}, "N3": {"Vzz_1e21_V_per_m2": -7.55, "asymmetry": 0.12, "isotope": "14N", "quadrupole_coupling_size_MHz": 3.73, "highest_NQR_line_MHz": 2.91}, "N4": {"Vzz_1e21_V_per_m2": -7.77, "asymmetry": 0.53, "isotope": "14N", "quadrupole_coupling_size_MHz": 3.84, "highest_NQR_line_MHz": 3.38}, "N5": {"Vzz_1e21_V_per_m2": -8.43, "asymmetry": 0.6, "isotope": "14N", "quadrupole_coupling_size_MHz": 4.17, "highest_NQR_line_MHz": 3.75}, "N6": {"Vzz_1e21_V_per_m2": -7.73, "asymmetry": 0.53, "isotope": "14N", "quadrupole_coupling_size_MHz": 3.82, "highest_NQR_line_MHz": 3.37}, "N7": {"Vzz_1e21_V_per_m2": -8.1, "asymmetry": 0.62, "isotope": "14N", "quadrupole_coupling_size_MHz": 4.0, "highest_NQR_line_MHz": 3.62}, "H1": {"Vzz_1e21_V_per_m2": 3.17, "asymmetry": 0.15, "isotope": "2H", "quadrupole_coupling_size_MHz": 0.219, "highest_NQR_line_MHz": 0.173}, "H2": {"Vzz_1e21_V_per_m2": 2.61, "asymmetry": 0.07, "isotope": "2H", "quadrupole_coupling_size_MHz": 0.181, "highest_NQR_line_MHz": 0.139}, "H3": {"Vzz_1e21_V_per_m2": 2.61, "asymmetry": 0.08, "isotope": "2H", "quadrupole_coupling_size_MHz": 0.181, "highest_NQR_line_MHz": 0.139}, "H4": {"Vzz_1e21_V_per_m2": 3.42, "asymmetry": 0.14, "isotope": "2H", "quadrupole_coupling_size_MHz": 0.236, "highest_NQR_line_MHz": 0.186}, "H5": {"Vzz_1e21_V_per_m2": 2.88, "asymmetry": 0.09, "isotope": "2H", "quadrupole_coupling_size_MHz": 0.199, "highest_NQR_line_MHz": 0.154}, "H6": {"Vzz_1e21_V_per_m2": 3.4, "asymmetry": 0.13, "isotope": "2H", "quadrupole_coupling_size_MHz": 0.235, "highest_NQR_line_MHz": 0.184}, "H7": {"Vzz_1e21_V_per_m2": 2.92, "asymmetry": 0.08, "isotope": "2H", "quadrupole_coupling_size_MHz": 0.202, "highest_NQR_line_MHz": 0.155}, "H8": {"Vzz_1e21_V_per_m2": 3.2, "asymmetry": 0.15, "isotope": "2H", "quadrupole_coupling_size_MHz": 0.221, "highest_NQR_line_MHz": 0.174}, "H9": {"Vzz_1e21_V_per_m2": 2.69, "asymmetry": 0.03, "isotope": "2H", "quadrupole_coupling_size_MHz": 0.186, "highest_NQR_line_MHz": 0.141}, "H10": {"Vzz_1e21_V_per_m2": 2.73, "asymmetry": 0.04, "isotope": "2H", "quadrupole_coupling_size_MHz": 0.188, "highest_NQR_line_MHz": 0.143}}}, "ground_state": {"method": "r²SCAN+rVV10", "program": "dft", "energy_above_hull_meV_per_atom": 188, "magnetic_order": "none"}, "notes_on_the_results": {"notes": ["Where the asymmetry is near 1, Vzz's sign and axis say little.", "The remaining notes are on the crystal's structure and ground state.", "Its volume ends 5% smaller than in the measured structure from which it began. The calculation leaves out thermal and zero-point expansion."]}, "run_times": {"this_property": ["r²SCAN+rVV10 single point with electric field gradients (50 atoms, 96 k-points): 22 s on 16 vCPUs (AMD EPYC)."]}}